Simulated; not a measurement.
{"formula": "Sr2SnSe5", "space_group": "P2_12_12", "property": "relaxed structure and ground state", "method": {"name": "optB86b-vdW", "program": "VASP 6.6.1", "in_general": "The crystal is relaxed with density functional theory in VASP, a plane-wave PAW code, using optB86b-vdW, a nonlocal van der Waals functional, with spin. DFT starts from a learned potential's guess (PET-MAD or PET-OMat) where that lies near the starting structure, and from the starting structure too where the guess goes far. A few collinear magnetic orders are tried wherever a moment survives, and the relaxation keeps the starting symmetry unless such an order lowers it. All this is at 0 K, for perfectly ordered crystals, without zero-point energy, spin–orbit coupling or a Hubbard U. VASP gives the energies, forces and stresses, and our own optimiser moves the atoms and the cell, with the stress corrected for the finite cutoff."}, "values": {"volume_Å3_per_atom": 26.89, "density_g_per_cm3": 5.32, "formation_energy_eV_per_atom": -1.242, "band_gap_eV": 0.81, "least_direct_gap_eV": 0.91, "magnetic_order": "none"}, "structure": {"cell": {"a": 12.134, "b": 16.524, "c": 8.582}, "sites": [["Sr", "4c", 0.1166, 0.1784, 0.256], ["Sr", "4c", 0.1184, 0.179, 0.7587], ["Sr", "4c", 0.2473, 0.4302, 0.2421], ["Sr", "4c", 0.2482, 0.4299, 0.7387], ["Sn", "4c", 0.053, 0.6063, 0.5027], ["Sn", "4c", 0.0883, 0.671, 0.9853], ["Se", "2a", 0, 0, 0.3374], ["Se", "2a", 0, 0, 0.8345], ["Se", "2b", 0, 0.5, 0.2715], ["Se", "2b", 0, 0.5, 0.7275], ["Se", "4c", 0.0575, 0.889, 0.5129], ["Se", "4c", 0.0615, 0.8899, 0.0139], ["Se", "4c", 0.1246, 0.3247, 0.9949], ["Se", "4c", 0.1347, 0.3178, 0.4951], ["Se", "4c", 0.1271, 0.7382, 0.7157], ["Se", "4c", 0.13, 0.7491, 0.2364], ["Se", "4c", 0.2396, 0.0719, 0.5141], ["Se", "4c", 0.2486, 0.5694, 0.9871]], "relaxed_in": "optB86b-vdW", "starting_structure": "a measured one from the Crystallography Open Database", "before_relaxation": {"space_group": "P2_12_12", "cell": {"a": 12.057, "b": 16.583, "c": 8.639}, "sites": [["Sr", "4c", 0.1148, 0.1787, 0.2545], ["Sr", "4c", 0.1172, 0.1793, 0.7584], ["Sr", "4c", 0.2457, 0.4294, 0.2415], ["Sr", "4c", 0.247, 0.4291, 0.7404], ["Sn", "4c", 0.053, 0.6034, 0.5], ["Sn", "4c", 0.0927, 0.674, 0.9855], ["Se", "2a", 0, 0, 0.3489], ["Se", "2a", 0, 0, 0.8433], ["Se", "2b", 0, 0.5, 0.273], ["Se", "2b", 0, 0.5, 0.7204], ["Se", "4c", 0.0579, 0.8914, 0.5117], ["Se", "4c", 0.061, 0.8933, 0.0115], ["Se", "4c", 0.1179, 0.3254, 0.9945], ["Se", "4c", 0.1279, 0.3186, 0.495], ["Se", "4c", 0.1309, 0.7389, 0.723], ["Se", "4c", 0.1333, 0.7482, 0.2344], ["Se", "4c", 0.2424, 0.0731, 0.5132], ["Se", "4c", 0.2454, 0.5698, 0.9876]]}}, "measured": ["Measured at an unlisted temperature: a = 12.057 Å, b = 16.583 Å and c = 8.639 Å (Assoud et al., Chemistry of Materials, 2004; COD 4000404). The relaxed volume is 0.4% smaller. In the measured cell, the relaxed fractional coordinates put every atom within 0.10 Å of its measured place. One Se atom's 2 nearest Se in the measured crystal lie at a mean of 2.40 Å, and in the relaxed one the same atoms lie at a mean of 2.50 Å. Either the calculation or the measurement may be at fault, since published coordinates are often much less sure than the cell."], "notes_on_the_results": {"notes": ["Relaxed Sr₂SnSe₅: space group P2_12_12, 64 atoms in the primitive cell, 26.89 Å³ per atom, 5.32 g/cm³", "Neighbours: Sr1, Sr2, Sr3 and Sr4 have 9 Se at 3.09 to 3.54 Å. Sn1 has 6 Se (5 at 2.58 to 2.98 and 1 at 3.42 Å). Sn2 has 4 Se at 2.56 to 2.61 Å [SnSe₄, with angles of 98 to 141°]. Se1 and Se2 have 2 Se at 2.47 to 2.50 Å (104 to 105° apart) and 4 Sr at 3.33 to 3.35 Å. Se3 and Se4 have 2 Sn at 2.69 to 2.73 Å (87 to 88° apart) and 2 Sr at 3.22 to 3.23 Å. Se5 and Se6 have 1 Se at 2.47 to 2.50 Å and 4 Sr at 3.20 to 3.30 Å. Se7, Se8, Se11 and Se12 have 1 Sn at 2.57 to 2.60 Å and 4 Sr at 3.09 to 3.30 Å. Se9 has 2 Sn at 2.61 and 2.98 Å and 3 Sr (1 at 3.27, 1 at 3.30 and 1 at 3.54 Å). Se10 has 2 Sn at 2.56 and 3.42 Å and 3 Sr (1 at 3.23, 1 at 3.27 and 1 at 3.34 Å). The shortest Sn–Sn distance is 3.74 Å.", "Formation energy: −1.242 eV per atom, from fcc Sr (space group Fm-3m), white Sn (space group I4_1/amd; optB86b-vdW puts this form 23 meV per atom lower than grey Sn) and trigonal Se (space group P3_121).", "Magnetism: no moments survive from a start with parallel spins.", "Band gap (optB86b-vdW): 0.81 eV, indirect, from the zone-boundary point k = (0, 0, 0.5) to Γ. The least direct gap is 0.91 eV, at a point near k = (0, 0.17, 0). Here k is in the reciprocal axes of the conventional cell."]}, "run_times": {"this_calculation": ["The learned potential PET-MAD, first guess at the structure, which DFT may not use (64 atoms): 13 s on 4 vCPUs (AMD EPYC).", "VASP, optB86b-vdW single point, 2 runs (64 atoms): 19 min (12 k-points) and 35 min (4 k-points, spin-polarised, light settings) on 32 vCPUs (AMD EPYC).", "The learned potential PET-OMat, finite-difference Hessian to precondition DFT's relaxation (64 atoms): 15 s on 4 vCPUs (Intel Xeon).", "VASP, optB86b-vdW relaxation (64 atoms, 8 k-points, 4 steps): 52 min on 32 vCPUs (AMD EPYC).", "VASP, optB86b-vdW single point with band energies (64 atoms, 12 k-points, bands at 86 k-points): 5.4 h on 32 vCPUs (Intel Xeon).", "Together these used 231 vCPU-hours."]}}